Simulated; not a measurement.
{"formula": "Ho2Al", "space_group": "Pnma", "property": "surface energy and work function", "of": {"face": "(0 0 1)", "termination": "Ho, with Al at 1.00 Å beneath it as cut"}, "method": {"name": "r²SCAN on a slab", "program": "our DFT code", "known_error": "In our r²SCAN tests, work functions were 0.2 eV too low on average and up to 0.7 (37 faces of 16 crystals), and five elements' mean surface energies within 21% of measurement; compounds' are untested."}, "notes": ["The surface stress is rough: in our test on one face of a metal, it went from 0.8 to 1.9 N/m with the mesh and the thickness.", "The cut breaks 24.3 Ho–Ho (3.34 to 3.57 Å) and 18.2 Ho–Al (3.03 to 3.52 Å) bonds per nm², for the two new faces together.", "The slab is bare and stoichiometric. A learned potential (PET-OMat) chose its cut and starting positions, from which r²SCAN relaxed it. A reconstruction may have been missed, and no other thickness was tried.", "The remaining notes are on the crystal's structure and ground state.", "Ho is calculated as trivalent, with its 4f electrons held in the core, so their moment and levels are left out. Its PAW file is pslibrary's, regenerated with an added f projector that was set by agreement with VASP."], "caution": "The crystal's structure or ground state is in some doubt; see the notes after the results.", "structure": {"cell": {"a": 6.509, "b": 5.059, "c": 9.363}, "sites": [["Ho", "4c", 0.026, 0.25, 0.2098], ["Ho", "4c", 0.1903, 0.25, 0.5732], ["Al", "4c", 0.2108, 0.25, 0.8969]], "relaxed_in": "r²SCAN", "starting_structure": "a calculated one from the Materials Project", "slab": {"atoms": 24, "thickness_A": 18.7, "surface_cell": {"a": 5.06, "b": 6.51, "gamma": 90.0}}}, "values": {"surface_energy_J_per_m2": 1.31, "work_function_eV": 2.86, "tensile_surface_stress_averaged_over_directions_N_per_m": 1.1, "outer_atoms_move_out_from_slab_middle_A": {"Ho": -0.15}}, "ground_state": {"method": "r²SCAN", "program": "our DFT code", "energy_above_hull_meV_per_atom": 0, "magnetic_order_without_4f_moments": "none"}, "notes_on_the_results": {"notes": ["Another cut of this face gives 1.33 J/m².", "The remaining notes are on the crystal's structure and ground state.", "Learned potentials relaxed some other structures of this formula and put them higher, and DFT didn't calculate them, so one may still be lower."]}, "run_times": {"this_property": ["The learned potential PET-OMat, first guess at the structure, which DFT may not use (12 atoms): 9 s on 4 vCPUs (AMD EPYC).", "The learned potential PET-OMat, screening and relaxations of candidate slabs, 3 runs (at most 112 atoms): from 37 s (1 face) to 3.4 min (14 faces) on 16 vCPUs (AMD EPYC), summing to 4.8 min.", "Our DFT code, r²SCAN relaxation in a fixed cell, 7 runs (cell with vacuum): from 35 s (24 atoms, 32 k-points, 5 steps) to 1.9 min (48 atoms, 16 k-points, 5 steps) on 16 vCPUs (AMD EPYC), summing to 8.0 min.", "Our DFT code, r²SCAN single point, 11 runs: from 13 s (12 atoms, 693 k-points) to 2.4 min (48 atoms, 36 k-points, cell with vacuum) on 16 vCPUs (AMD EPYC), summing to 7.9 min.", "Together these used 5.5 vCPU-hours.", "These runs were for 7 cuts of its faces together."]}}